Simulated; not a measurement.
{"formula": "Y3MnO7", "space_group": "C222_1", "property": "electric field gradients and quadrupole couplings", "method": {"name": "r²SCAN+U (U = 1.7 eV on Mn)", "program": "dft", "known_error": "In our tests on 74 crystals, none a known magnet or with a U, 83 quadrupole couplings lay typically 10% from the measured ones, but small ones can be far off, and in four salts with nearly degenerate d orbitals Fe's Mössbauer splittings were mostly 1.6 to 3 times too large."}, "notes": ["The gradients are for atoms at rest. Vzz is the tensor's principal value of largest size. A coupling is the size of eQVzz/h, for the isotope's tabulated quadrupole moment Q (Stone, IAEA, INDC(NDS)-0833, 2021). A site's number counts its element's sites in the structure's order.", "The gradients are those of the magnetic state, whose order, uneven filling of the orbitals or slight distortion can give a site a gradient or an asymmetry that the structure's symmetry forbids. Where it makes a site's atoms differ, the largest is given. An NQR line leaves out the hyperfine field of that order, which would split it.", "The remaining notes are on the crystal's structure and ground state.", "In our tests on oxides, the gap in r²SCAN with a U missed measured ones by 0.5 eV on average, and was about as often too wide as too narrow.", "r²SCAN+U can choose the wrong magnetic order, or give one to a crystal that really has none."], "caution": "Some of these results are doubtful; see the notes after them.", "values": {"sites": {"Y1": {"Vzz_1e21_V_per_m2": 10.4, "asymmetry": 0.99}, "Y2": {"Vzz_1e21_V_per_m2": 8.44, "asymmetry": 0.72}, "Mn": {"Vzz_1e21_V_per_m2": 3.5, "asymmetry": 0.87, "Vzz_axis": "at 77° to its shortest bond (to O)", "isotope": "55Mn", "quadrupole_coupling_size_MHz": 27.9, "highest_NQR_line_MHz": 7.54}, "O1": {"Vzz_1e21_V_per_m2": 1.17, "asymmetry": 0.19, "isotope": "17O", "quadrupole_coupling_size_MHz": 0.726, "highest_NQR_line_MHz": 0.216}, "O2": {"Vzz_1e21_V_per_m2": 8.78, "asymmetry": 0.76, "isotope": "17O", "quadrupole_coupling_size_MHz": 5.44, "highest_NQR_line_MHz": 1.5}, "O3": {"Vzz_1e21_V_per_m2": 2.51, "asymmetry": 0.38, "isotope": "17O", "quadrupole_coupling_size_MHz": 1.55, "highest_NQR_line_MHz": 0.453}, "O4": {"Vzz_1e21_V_per_m2": 11.2, "asymmetry": 0.94, "isotope": "17O", "quadrupole_coupling_size_MHz": 6.94, "highest_NQR_line_MHz": 1.85}, "O5": {"Vzz_1e21_V_per_m2": 6.52, "asymmetry": 0.27, "isotope": "17O", "quadrupole_coupling_size_MHz": 4.04, "highest_NQR_line_MHz": 1.19}}}, "structure": {"cell": {"a": 7.492, "b": 10.093, "c": 7.325}, "sites": [["Y", "4a", 0.0325, 0, 0], ["Y", "8c", 0.2286, 0.2727, 0.7555], ["Mn", "4a", 0.488, 0, 0], ["O", "4b", 0, 0.1347, 0.25], ["O", "4b", 0, 0.5637, 0.25], ["O", "4b", 0, 0.8623, 0.25], ["O", "8c", 0.1897, 0.3884, 0.0324], ["O", "8c", 0.1991, 0.3751, 0.4752]], "relaxed_in": "r²SCAN+U (U = 1.7 eV on Mn)", "starting_structure": "a calculated one from the Alexandria database"}, "ground_state": {"method": "r²SCAN+U", "program": "dft", "energy_above_hull_meV_per_atom": 83, "magnetic_order": "ferromagnetic", "kind_of_order_is_decided_in_this_method": false}, "notes_on_the_results": {"notes": ["By Löwdin's projections, Mn's d orbitals hold 4.95 electrons, and dxy + dx²−y² − (dxz + dyz)/2 − dz² is 0.00, with z along the axis of Vzz. These counts move charge from anions to cations, so they compare only between sites with like neighbours, and to about 0.03 electron. A positive imbalance makes Vzz more positive, but uneven p orbitals, which aren't counted, often outweigh it.", "Where the asymmetry is near 1, Vzz's sign and axis say little.", "The remaining notes are on the crystal's structure and ground state.", "The magnetic order is undecided, since the lowest states are too close to rank with confidence.", "The gap depends on the order: in r²SCAN+U and on the same k-points, another state, with opposed spins and no net moment, has a gap that is 0.22 eV wider.", "The electrons with a U may settle in several states, and this is the lowest that a search found in this cell."]}, "run_times": {"this_property": ["r²SCAN+U single point with electric field gradients (22 atoms, 144 k-points, spin-polarised): 33 s on 16 vCPUs (AMD EPYC).", "r²SCAN+U single point (22 atoms, 144 k-points, spin-polarised): 37 s on 16 vCPUs (AMD EPYC).", "Together these used 19 vCPU-minutes."]}}